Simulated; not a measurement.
{"material": "amorphous SiO₂/largely crystalline HfO₂ with an oxide layer of 75% Al and 25% Pb", "family": "dipole layers between amorphous silica and largely crystalline hafnia", "design": {"dopant": "Pb", "codopant": "Al", "share": 75}, "added_cations_1e14_per_cm2": {"Al": 5.44, "Pb": 1.81}, "method": "Learned potentials made this structure. NEP89 quenched the two films, and PET-MAD relaxed them, and then, with every mass set to 25 u, melted the middle of the stack at 5000 K, held it at 3200 K for 4.5 ps, cooled it to 1400 K in 9 ps and then to 100 K, and relaxed it. r²SCAN at 500 eV (PAW, Γ point, dipole correction) then relaxed it for up to 12 steps, towards 0.12 eV/Å. Atoms tagged 0 stayed where the potentials put them, and those tagged 2 moved as one body. The undoped stacks' and crystalline oxides' values were calculated beforehand in the DFT code, with the same PAW files. A threshold shift is the vacuum step of a blank, which is the same stack with a layer of HfO₂, less this stack's.", "check_against_measurements": "This method missed its check: for six elements, differences between mean shifts were 0.32 V off, where 0.25 was allowed and predicting no change gives 0.44. That supports a large change's direction, and not its size. The other quantities are unchecked. Measured with Al alone, in other stacks: +40 mV for each 10¹⁴/cm² (Suarez-Segovia et al., IEEE Electron Device Letters), and +0.12 V for 0.56 nm of its oxide (Zheng et al., IEEE Transactions on Electron Devices, 2022). No measured shift was compared for Pb.", "limits": "There is no silicon channel, gate metal or fixed charge, and the layer was put at the interface by hand. The potentials have no explicit long-range electrostatics. PET-MAD's energies favour large dipoles more than r²SCAN's do, so it probably exaggerates differences between layers. The slab's free faces can set its gap. The melt's height is fixed by an assumed volume for each oxide, which the added thickness mostly repeats.", "note": "This is one small glass. Its step scatters from glass to glass by 0.6 to 1.2 V, depending on the layer, so only the mean of many is a prediction. A state's shares are as the DFT code divides it among the atoms, and another division would give other shares.", "zero_of_the_shifts": "The blank only adds HfO₂ to HfO₂, which should shift nothing, yet its vacuum step lies 0.26 ± 0.05 V from that of the stack with no layer, for an unknown cause. So the zero of these shifts is unsure by about that much, and those from the blank were mostly more negative than the measured ones. This layer's mean shift is negative from the blank and positive from the stack with no layer, so the calculation doesn't show which way it moves a threshold.", "threshold_shift_of_all_cells_V": {"mean": -0.208, "standard_error": 0.081, "cells": 128, "mean_from_the_stack_with_no_layer": 0.057}, "r2SCAN": {"vacuum_step_hafnia_less_silica_eV": -1.635, "slab_gap_eV": 3.84, "highest_filled_state_shares": {"O": 0.94, "Si": 0.05, "Hf": 0.0, "Al": 0.0, "Pb": 0.01}, "lowest_empty_state_shares": {"O": 0.39, "Si": 0.0, "Hf": 0.61, "Al": 0.0, "Pb": 0.0}, "threshold_shift_V": 0.346, "largest_force_left_eV_per_angstrom": 0.06, "dopants": {"Al": {"effective_coordination_number": 4.3, "oxygen_bond_angstrom": 1.815, "share_of_its_oxygens_on_Si": 0.17, "share_of_its_oxygens_on_Hf": 0.67}, "Pb": {"effective_coordination_number": 3.19, "oxygen_bond_angstrom": 2.353, "share_of_its_oxygens_on_Si": 0.67, "share_of_its_oxygens_on_Hf": 0.17}}, "Si_O_Si_bridges": 45, "oxygens_on_one_Si": 7, "O_O_bonds": 0}, "structure_from_the_learned_potentials": {"cell_angstrom": [10.5, 10.5, 29.0], "elements": "O O O Si O Si Si Si Si O O O Si O O Si O O Si O Si O O Si O Si O Si O Si O O O O O Si O O Si O Si O O O O O O Si O O O O O O O Si O Si Si Si Si O Si O O O O O Si O O O O Hf O Hf Hf O O O O O O O O O Hf Hf O O O Hf O Hf O O O O Hf O Hf O O O Hf O Hf Hf O O O O Hf Hf Hf O Hf Hf O Hf O O O Hf Hf Hf O O O Hf O Hf O O O O O O O O Hf O O O Al Al Al O Al Al O Pb Al O O O O O O O O Pb O", "tags": "1010011110010111110000110000100011111101010100100001000111101011010101002212212212222111212111222221221121112122122111121111221212211121211112221111111111111111111", "positions_angstrom": [[4.343, 7.873, 9.95], [8.64, 5.703, 7.66], [2.3, 9.87, 9.33], [5.654, 4.928, 6.851], [6.681, 10.021, 8.96], [5.928, 0.903, 9.233], [8.476, 5.066, 14.838], [3.511, 6.76, 10.869], [1.76, 4.894, 9.359], [6.353, 4.644, 8.297], [8.553, 8.902, 7.542], [6.863, 4.651, 15.206], [1.719, 0.686, 8.642], [8.038, 0.706, 12.14], [8.923, 5.924, 11.731], [9.04, 10.042, 11.623], [4.697, 0.399, 10.214], [10.417, 10.34, 12.476], [2.967, 1.622, 6.072], [2.766, 3.223, 5.761], [8.082, 9.222, 9.04], [2.188, 3.916, 8.13], [7.935, 7.762, 9.778], [0.677, 2.664, 11.062], [8.873, 7.211, 5.513], [7.969, 4.474, 8.507], [9.904, 9.843, 5.501], [2.728, 4.519, 6.715], [0.974, 4.161, 10.494], [0.227, 0.651, 6.042], [0.451, 7.987, 6.883], [4.494, 1.259, 5.579], [7.227, 3.419, 12.179], [9.134, 10.054, 9.997], [8.272, 4.414, 10.049], [2.892, 8.42, 9.403], [1.458, 2.369, 12.398], [6.56, 6.927, 11.843], [8.563, 2.838, 6.119], [3.247, 0.252, 12.49], [8.208, 5.837, 6.09], [6.82, 1.881, 10.133], [2.876, 1.287, 7.666], [5.591, 1.367, 12.437], [8.455, 3.114, 7.733], [5.592, 3.574, 5.985], [3.155, 5.408, 10.1], [9.53, 8.482, 6.329], [0.432, 0.506, 7.658], [6.58, 5.996, 6.042], [1.726, 0.815, 5.38], [2.119, 7.716, 10.736], [4.114, 5.325, 6.976], [0.811, 6.047, 8.669], [7.326, 1.817, 5.704], [8.064, 7.209, 11.313], [5.649, 7.274, 14.315], [4.718, 0.116, 11.844], [5.45, 7.598, 12.777], [1.43, 6.865, 7.417], [6.99, 1.908, 11.745], [1.761, 5.754, 6.266], [8.655, 4.231, 11.755], [1.156, 1.623, 9.857], [8.563, 4.352, 5.434], [4.036, 6.787, 12.377], [5.712, 1.647, 7.818], [5.292, 9.17, 12.347], [5.797, 2.002, 6.247], [8.661, 8.529, 12.103], [2.737, 7.598, 8.047], [9.898, 2.016, 5.738], [8.217, 3.114, 21.806], [9.691, 10.113, 23.191], [6.437, 6.327, 17.653], [9.693, 3.113, 23.191], [1.854, 8.363, 22.088], [7.063, 8.257, 19.886], [0.487, 4.861, 23.559], [2.967, 6.613, 21.803], [8.572, 8.721, 16.715], [5.688, 6.615, 21.609], [8.546, 1.364, 23.62], [3.295, 4.863, 23.617], [8.215, 6.616, 21.807], [4.007, 7.752, 16.526], [5.627, 2.939, 19.376], [2.962, 7.916, 18.169], [0.486, 8.364, 23.562], [9.586, 4.912, 19.789], [5.687, 10.113, 21.61], [5.962, 10.146, 19.452], [3.817, 3.401, 18.924], [0.146, 6.683, 19.474], [0.44, 3.112, 21.603], [5.735, 1.363, 23.566], [2.969, 3.113, 21.803], [8.546, 8.365, 23.62], [4.441, 3.112, 23.193], [4.608, 8.584, 19.214], [7.104, 1.364, 22.095], [3.294, 1.364, 23.616], [9.034, 4.302, 13.552], [0.345, 9.252, 15.061], [7.106, 4.864, 22.093], [9.12, 2.875, 18.509], [5.646, 6.733, 19.476], [0.747, 10.11, 19.289], [0.438, 10.112, 21.604], [6.698, 4.852, 19.891], [0.438, 6.614, 21.604], [8.547, 4.866, 23.619], [5.23, 6.294, 15.996], [7.102, 8.365, 22.096], [1.856, 4.862, 22.088], [1.322, 1.429, 19.957], [2.703, 4.682, 17.952], [4.473, 0.619, 16.457], [8.905, 6.716, 18.35], [4.438, 10.113, 23.194], [1.734, 8.333, 19.94], [8.44, 9.89, 14.607], [1.592, 4.846, 19.913], [8.164, 4.832, 18.301], [1.855, 1.364, 22.087], [9.691, 6.614, 23.191], [7.433, 10.096, 18.17], [5.735, 4.863, 23.564], [4.829, 0.963, 18.427], [4.438, 6.612, 23.194], [5.69, 3.112, 21.609], [9.836, 2.419, 16.658], [9.801, 8.744, 19.376], [5.916, 10.018, 15.937], [3.293, 8.363, 23.615], [3.858, 6.143, 18.919], [0.486, 1.364, 23.559], [5.146, 2.239, 15.69], [1.439, 6.523, 17.908], [6.78, 1.413, 20.068], [0.337, 3.245, 19.538], [2.966, 10.114, 21.804], [8.215, 10.114, 21.807], [5.734, 8.363, 23.568], [1.158, 10.484, 16.227], [6.668, 2.998, 16.012], [9.193, 8.307, 15.179], [1.078, 3.401, 17.595], [9.931, 0.162, 14.155], [7.618, 10.276, 16.277], [6.606, 3.494, 17.718], [3.069, 2.31, 13.746], [8.322, 8.466, 18.439], [0.023, 0.625, 17.558], [1.987, 9.644, 17.661], [3.804, 4.968, 16.302], [9.081, 4.377, 16.289], [0.212, 1.364, 15.127], [2.71, 0.472, 15.472], [7.961, 1.689, 16.09], [8.806, 6.653, 14.844], [1.933, 9.022, 12.974], [9.618, 2.877, 11.452]]}, "structure_after_r2SCAN": {"cell_angstrom": [10.5, 10.5, 29.0], "elements": "O O O Si O Si Si Si Si O O O Si O O Si O O Si O Si O O Si O Si O Si O Si O O O O O Si O O Si O Si O O O O O O Si O O O O O O O Si O Si Si Si Si O Si O O O O O Si O O O O Hf O Hf Hf O O O O O O O O O Hf Hf O O O Hf O Hf O O O O Hf O Hf O O O Hf O Hf Hf O O O O Hf Hf Hf O Hf Hf O Hf O O O Hf Hf Hf O O O Hf O Hf O O O O O O O O Hf O O O Al Al Al O Al Al O Pb Al O O O O O O O O Pb O", "tags": "1010011110010111110000110000100011111101010100100001000111101011010101002212212212222111212111222221221121112122122111121111221212211121211112221111111111111111111", "positions_angstrom": [[4.394, 7.92, 9.888], [8.64, 5.703, 7.66], [2.301, 9.872, 9.333], [5.654, 4.928, 6.851], [6.681, 10.021, 8.96], [5.949, 0.922, 9.225], [8.678, 5.395, 14.747], [3.607, 6.791, 10.82], [1.811, 4.916, 9.36], [6.353, 4.644, 8.297], [8.553, 8.902, 7.542], [7.072, 5.033, 15.144], [1.719, 0.686, 8.642], [8.097, 0.752, 12.067], [9.107, 5.97, 11.611], [9.099, 10.085, 11.58], [4.695, 0.462, 10.188], [10.501, 10.414, 12.373], [2.967, 1.622, 6.072], [2.766, 3.223, 5.761], [8.082, 9.222, 9.04], [2.188, 3.916, 8.13], [7.972, 7.768, 9.765], [0.765, 2.669, 11.078], [8.873, 7.211, 5.513], [7.969, 4.474, 8.507], [9.904, 9.843, 5.501], [2.728, 4.519, 6.715], [1.138, 4.168, 10.563], [0.227, 0.651, 6.042], [0.451, 7.987, 6.883], [4.494, 1.259, 5.579], [7.338, 3.442, 12.2], [9.159, 10.061, 9.956], [8.292, 4.409, 10.046], [2.916, 8.433, 9.384], [1.51, 2.264, 12.415], [6.71, 6.875, 11.835], [8.563, 2.838, 6.119], [3.356, 0.179, 12.513], [8.208, 5.837, 6.09], [6.837, 1.923, 10.111], [2.876, 1.287, 7.666], [5.647, 1.395, 12.407], [8.455, 3.114, 7.733], [5.592, 3.574, 5.985], [3.238, 5.442, 10.049], [9.53, 8.482, 6.329], [0.432, 0.506, 7.658], [6.58, 5.996, 6.042], [1.726, 0.815, 5.38], [2.191, 7.709, 10.726], [4.114, 5.325, 6.976], [0.811, 6.047, 8.669], [7.326, 1.817, 5.704], [8.189, 7.235, 11.285], [5.825, 7.513, 14.223], [4.793, 0.128, 11.798], [5.598, 7.664, 12.67], [1.43, 6.865, 7.417], [7.045, 1.951, 11.717], [1.761, 5.754, 6.266], [8.747, 4.288, 11.733], [1.179, 1.638, 9.851], [8.563, 4.352, 5.434], [4.188, 6.832, 12.311], [5.712, 1.647, 7.818], [5.496, 9.206, 12.155], [5.797, 2.002, 6.247], [8.74, 8.573, 12.086], [2.737, 7.598, 8.047], [9.898, 2.016, 5.738], [8.48, 3.561, 21.689], [9.953, 10.56, 23.074], [6.703, 6.723, 17.566], [9.955, 3.56, 23.074], [2.116, 8.81, 21.971], [7.343, 8.691, 19.768], [0.749, 5.308, 23.442], [3.229, 7.06, 21.686], [8.652, 9.011, 16.585], [5.95, 7.062, 21.492], [8.808, 1.811, 23.502], [3.557, 5.31, 23.5], [8.478, 7.063, 21.69], [4.222, 8.103, 16.398], [5.869, 3.371, 19.276], [3.236, 8.339, 18.055], [0.748, 8.81, 23.444], [9.853, 5.325, 19.673], [5.949, 10.56, 21.493], [6.264, 10.593, 19.32], [4.054, 3.82, 18.828], [0.418, 7.1, 19.357], [0.703, 3.559, 21.486], [5.997, 1.81, 23.449], [3.231, 3.56, 21.686], [8.809, 8.812, 23.503], [4.703, 3.559, 23.076], [4.903, 9.024, 19.056], [7.366, 1.811, 21.978], [3.556, 1.811, 23.499], [9.147, 4.492, 13.51], [0.547, 9.592, 14.991], [7.368, 5.311, 21.976], [9.375, 3.268, 18.412], [5.906, 7.169, 19.363], [1.027, 10.535, 19.176], [0.7, 10.559, 21.487], [6.962, 5.281, 19.788], [0.701, 7.06, 21.487], [8.81, 5.313, 23.502], [5.45, 6.627, 15.942], [7.364, 8.811, 21.979], [2.118, 5.308, 21.971], [1.593, 1.858, 19.842], [2.938, 5.094, 17.853], [4.664, 1.048, 16.397], [9.173, 7.126, 18.257], [4.7, 10.56, 23.077], [2.017, 8.767, 19.826], [8.655, 10.263, 14.535], [1.849, 5.278, 19.8], [8.42, 5.247, 18.201], [2.117, 1.81, 21.97], [9.954, 7.06, 23.074], [7.77, 10.552, 18.076], [5.998, 5.309, 23.446], [5.1, 1.417, 18.341], [4.701, 7.059, 23.076], [5.952, 3.559, 21.492], [10.044, 2.788, 16.557], [10.09, 9.156, 19.227], [6.098, 10.411, 15.939], [3.556, 8.81, 23.498], [4.124, 6.569, 18.812], [0.748, 1.811, 23.442], [5.356, 2.628, 15.583], [1.7, 6.948, 17.791], [7.051, 1.856, 19.957], [0.592, 3.661, 19.421], [3.228, 10.56, 21.687], [8.477, 10.561, 21.69], [5.996, 8.81, 23.451], [1.372, 10.873, 16.116], [6.876, 3.376, 15.922], [9.365, 8.645, 15.082], [1.321, 3.809, 17.479], [10.151, 0.496, 14.018], [7.818, 10.651, 16.182], [6.844, 3.905, 17.617], [3.284, 2.456, 13.566], [8.586, 8.875, 18.333], [0.264, 1.007, 17.461], [2.278, 10.081, 17.542], [4.034, 5.307, 16.207], [9.313, 4.759, 16.197], [0.389, 1.695, 15.033], [2.91, 0.93, 15.386], [8.165, 2.073, 16.002], [9.064, 6.973, 14.685], [1.956, 9.001, 12.932], [9.718, 2.942, 11.474]]}, "run_times": ["melt and quench of 2 cells with the learned potential PET-MAD, 64 runs (163 atoms): 2,264 to 5,360 s each on 4 vCPUs (AMD EPYC, Intel Xeon).", "r²SCAN relaxation, 128 runs (163 atoms): 98 to 851 s each on 16 vCPUs (AMD EPYC, Intel Xeon).", "HSE06 single point, 4 runs (163 atoms): 408 to 839 s each on 16 vCPUs (AMD EPYC, Intel Xeon)."]}